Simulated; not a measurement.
{"series": "Sn through openings in monolayer h-BN", "what_changes": "the opening", "about": "These values are gathered from the members' own records, and the series may have further members that aren't given here. A pair of members is compared in the methods that have both. The methods disagree on it if two put it in opposite orders, each by more than any stated margin, and it's otherwise too close to tell if one is within that margin. Signs are counted likewise. A percentage is null where the mean size is within the margin. Agreement between methods doesn't show that they're right.", "quantities": [{"quantity": "the barrier for one neutral atom to pass through, from where it lands on the upper face (0 where it falls into the opening; a low one can hide a deep trap, as it leaves out the energy to get away), in eV", "methods_and_checks": ["Plane-wave PAW DFT in our DFT code, on a neutral, free-standing sheet. r²SCAN+rVV10 (in TaS₂ and NbS₂, rev-vdW-DF2) relaxed the minima and paths, which the learned potential PET-MAD-S 1.6 proposed, and the other functionals are single points at its structures. The barriers are unchecked, as we found no measured one for a metal's passage through a known opening. Against related measurements, mostly on supported sheets or bulk crystals, r²SCAN+rVV10 missed two of our marks. Taking a top under the free atom's energy plus 0.3 eV as passable, it gave 4 of 5 reported outcomes (3 of them inferred with DFT's help), but not the only one that was blocked, Au at bilayer silica. For K on graphene it gave a binding 46% (0.46 eV) stronger, and a height just over 7% lower, than those on graphite, against marks of 25% and 7%. It met our marks on 6 bond lengths in graphene's holes (1.2% off on average; 4 are EXAFS fits of N-doped carbon powders) and on adatoms' sites and magnetism (5 of 6 right, but not Co's site). The search can miss a lower path or minimum. A second one, with other random starts and twice the effort, moved 5 of 58 random cases' barriers by over 0.1 eV: one down by 0.4 eV (53%), and four up by 8 to 14%. Another learned potential led DFT to a barrier over 0.1 eV lower in 2 of 27 (by 4 to 5%), and to such a deeper minimum in 1 of 28 (by 7% of its binding). Cells about twice as large moved 10 barriers by 0.05 eV on average (1.5% of their mean, but 45% of the smallest), and their binding energies by up to 7%, though the cases that depend most on the k-mesh weren't among them. In 4 cases VASP, on the same structures, differed by up to 0.02 eV in the barrier (at most 8%) and up to 0.13 eV in the binding energy (29% of that one)."], "members": [{"member": "a 21.8° tilt boundary of pentagons and heptagons, with B–B bonds", "r²SCAN+rVV10": 5.93, "HSE06+rVV10": 6.16, "rev-vdW-DF2": 5.76, "RPBE": 5.4}, {"member": "a 21.8° tilt boundary of pentagons and heptagons, with N–N bonds", "r²SCAN+rVV10": 4.04, "HSE06+rVV10": 4.06, "rev-vdW-DF2": 4.06, "RPBE": 3.93}, {"member": "no defect", "note": "In r²SCAN+rVV10 the cell's moment is 2 μB at the upper landing and 0 at the top, so the barrier assumes that the spin changes freely on the way.", "r²SCAN+rVV10": 8.81, "HSE06+rVV10": 9.06, "rev-vdW-DF2": 8.4, "RPBE": 8.14}, {"member": "a single B vacancy", "note": "In r²SCAN+rVV10 the opening holds the atom 7.0 eV more tightly than the perfect sheet does, so getting away costs more than passing. The highest band stopped early, with forces of up to 0.09 eV/Å, though its top had settled.", "r²SCAN+rVV10": 3.82, "HSE06+rVV10": 3.74, "rev-vdW-DF2": 3.74, "RPBE": 3.7}, {"member": "a single B vacancy whose 3 rim atoms are replaced by O", "note": "In r²SCAN+rVV10 the cell's moment is 2 μB at the upper landing and 0 at the top, so the barrier assumes that the spin changes freely on the way.", "r²SCAN+rVV10": 4.83, "HSE06+rVV10": 4.94, "rev-vdW-DF2": 4.61, "RPBE": 4.53}, {"member": "a single N vacancy", "r²SCAN+rVV10": 5.36, "HSE06+rVV10": 5.37, "rev-vdW-DF2": 5.27, "RPBE": 5.27}, {"member": "a divacancy", "note": "In r²SCAN+rVV10 the opening holds the atom 6.3 eV more tightly than the perfect sheet does, so getting away costs more than passing.", "r²SCAN+rVV10": 1.27, "HSE06+rVV10": 1.13, "rev-vdW-DF2": 1.44, "RPBE": 1.6}, {"member": "a four-atom hole (one B and its three neighbours)", "r²SCAN+rVV10": 1.67, "HSE06+rVV10": 1.69, "rev-vdW-DF2": 1.74, "RPBE": 1.87}, {"member": "a four-atom hole (one N and its three neighbours)", "note": "From above the atom relaxes as far as it does from below, so no barrier was found on the way in. What holds it back is the depth of its minimum. In r²SCAN+rVV10 the opening holds the atom 6.7 eV more tightly than the perfect sheet does, so getting away costs more than passing.", "r²SCAN+rVV10": 0.0}, {"member": "a four-atom hole (one N and its three neighbours) whose 6 rim atoms are replaced by O", "note": "In r²SCAN+rVV10 the cell's moment is 2 μB at the upper landing and 0 at the top, so the barrier assumes that the spin changes freely on the way.", "r²SCAN+rVV10": 1.26, "HSE06+rVV10": 1.24, "rev-vdW-DF2": 1.15, "RPBE": 1.61}, {"member": "a four-atom hole (one N and its three neighbours) whose 6 rim atoms each carry one H", "note": "In r²SCAN+rVV10 the cell's moment is 2 μB at the upper landing and 0 at the top, so the barrier assumes that the spin changes freely on the way.", "r²SCAN+rVV10": 1.86, "HSE06+rVV10": 1.81, "rev-vdW-DF2": 1.69, "RPBE": 2.03}, {"member": "a six-atom hole (one ring)", "note": "A negative barrier means that those single points put the top's structure under the landing's, so that they show no barrier at that structure. In r²SCAN+rVV10 the opening holds the atom 5.0 eV more tightly than the perfect sheet does, so getting away costs more than passing.", "r²SCAN+rVV10": 0.01, "HSE06+rVV10": -0.02, "rev-vdW-DF2": 0.03, "RPBE": 0.06}, {"member": "a six-atom hole (one ring) whose 6 rim atoms each carry one H", "note": "In r²SCAN+rVV10 the cell's moment is 2 μB at the upper landing and 0 at the top, so the barrier assumes that the spin changes freely on the way.", "r²SCAN+rVV10": 1.1, "HSE06+rVV10": 1.13, "rev-vdW-DF2": 0.92, "RPBE": 1.0}], "agreement": {"margin": 0.1, "all methods": {"on_each_member's_sign": {"agree": 11, "disagree": 0, "too_close_to_tell": 1}, "on_each_pair's_order": {"agree": 63, "disagree": 1, "too_close_to_tell": 2}}, "HSE06+rVV10 against r²SCAN+rVV10": {"on_each_member's_sign": {"agree": 11, "disagree": 0, "too_close_to_tell": 1}, "on_each_pair's_order": {"agree": 64, "disagree": 0, "too_close_to_tell": 2}, "mean_difference": 0.0292, "mean_absolute_difference_as_percent_of_the_mean_size": 2.5, "mean_absolute_difference_in_changes_between_members_as_percent_of_their_mean_size": 4.4}, "rev-vdW-DF2 against r²SCAN+rVV10": {"on_each_member's_sign": {"agree": 11, "disagree": 0, "too_close_to_tell": 1}, "on_each_pair's_order": {"agree": 64, "disagree": 0, "too_close_to_tell": 2}, "mean_difference": -0.0958, "mean_absolute_difference_as_percent_of_the_mean_size": 4.3, "mean_absolute_difference_in_changes_between_members_as_percent_of_their_mean_size": 5.9}, "RPBE against r²SCAN+rVV10": {"on_each_member's_sign": {"agree": 11, "disagree": 0, "too_close_to_tell": 1}, "on_each_pair's_order": {"agree": 65, "disagree": 0, "too_close_to_tell": 1}, "mean_difference": -0.0683, "mean_absolute_difference_as_percent_of_the_mean_size": 7.6, "mean_absolute_difference_in_changes_between_members_as_percent_of_their_mean_size": 12.5}}}, {"quantity": "the atom's binding energy in the deepest minimum that was found at the opening with the sheet's atoms in their places, from the free atom (positive where it binds), in eV", "methods_and_checks": ["Plane-wave PAW DFT in our DFT code, on a neutral, free-standing sheet. r²SCAN+rVV10 (in TaS₂ and NbS₂, rev-vdW-DF2) relaxed the minima and paths, which the learned potential PET-MAD-S 1.6 proposed, and the other functionals are single points at its structures. The barriers are unchecked, as we found no measured one for a metal's passage through a known opening. Against related measurements, mostly on supported sheets or bulk crystals, r²SCAN+rVV10 missed two of our marks. Taking a top under the free atom's energy plus 0.3 eV as passable, it gave 4 of 5 reported outcomes (3 of them inferred with DFT's help), but not the only one that was blocked, Au at bilayer silica. For K on graphene it gave a binding 46% (0.46 eV) stronger, and a height just over 7% lower, than those on graphite, against marks of 25% and 7%. It met our marks on 6 bond lengths in graphene's holes (1.2% off on average; 4 are EXAFS fits of N-doped carbon powders) and on adatoms' sites and magnetism (5 of 6 right, but not Co's site). The search can miss a lower path or minimum. A second one, with other random starts and twice the effort, moved 5 of 58 random cases' barriers by over 0.1 eV: one down by 0.4 eV (53%), and four up by 8 to 14%. Another learned potential led DFT to a barrier over 0.1 eV lower in 2 of 27 (by 4 to 5%), and to such a deeper minimum in 1 of 28 (by 7% of its binding). Cells about twice as large moved 10 barriers by 0.05 eV on average (1.5% of their mean, but 45% of the smallest), and their binding energies by up to 7%, though the cases that depend most on the k-mesh weren't among them. In 4 cases VASP, on the same structures, differed by up to 0.02 eV in the barrier (at most 8%) and up to 0.13 eV in the binding energy (29% of that one)."], "members": [{"member": "a 21.8° tilt boundary of pentagons and heptagons, with B–B bonds", "r²SCAN+rVV10": 0.85, "HSE06+rVV10": 0.89, "rev-vdW-DF2": 0.99, "RPBE": 0.38}, {"member": "a 21.8° tilt boundary of pentagons and heptagons, with N–N bonds", "r²SCAN+rVV10": 1.94, "HSE06+rVV10": 1.71, "rev-vdW-DF2": 1.96, "RPBE": 1.62}, {"member": "no defect", "r²SCAN+rVV10": 0.56, "HSE06+rVV10": 0.53, "rev-vdW-DF2": 0.52, "RPBE": 0.04}, {"member": "a single B vacancy", "note": "The highest band stopped early, with forces of up to 0.09 eV/Å, though its top had settled.", "r²SCAN+rVV10": 7.55, "HSE06+rVV10": 7.86, "rev-vdW-DF2": 7.51, "RPBE": 6.77}, {"member": "a single B vacancy whose 3 rim atoms are replaced by O", "r²SCAN+rVV10": 0.61, "HSE06+rVV10": 0.57, "rev-vdW-DF2": 0.55, "RPBE": 0.03}, {"member": "a single N vacancy", "r²SCAN+rVV10": 2.82, "HSE06+rVV10": 2.89, "rev-vdW-DF2": 2.68, "RPBE": 2.04}, {"member": "a divacancy", "r²SCAN+rVV10": 6.85, "HSE06+rVV10": 7.05, "rev-vdW-DF2": 6.71, "RPBE": 5.96}, {"member": "a four-atom hole (one B and its three neighbours)", "r²SCAN+rVV10": 1.4, "HSE06+rVV10": 1.45, "rev-vdW-DF2": 1.3, "RPBE": 0.67}, {"member": "a four-atom hole (one N and its three neighbours)", "r²SCAN+rVV10": 7.29, "HSE06+rVV10": 7.25, "rev-vdW-DF2": 5.96, "RPBE": 4.92}, {"member": "a four-atom hole (one N and its three neighbours) whose 6 rim atoms are replaced by O", "r²SCAN+rVV10": 0.57, "HSE06+rVV10": 0.52, "rev-vdW-DF2": 0.51, "RPBE": 0.06}, {"member": "a four-atom hole (one N and its three neighbours) whose 6 rim atoms each carry one H", "r²SCAN+rVV10": 0.71, "HSE06+rVV10": 0.66, "rev-vdW-DF2": 0.66, "RPBE": 0.22}, {"member": "a six-atom hole (one ring)", "r²SCAN+rVV10": 5.61, "HSE06+rVV10": 5.69, "rev-vdW-DF2": 5.62, "RPBE": 4.98}, {"member": "a six-atom hole (one ring) whose 6 rim atoms each carry one H", "r²SCAN+rVV10": 0.69, "HSE06+rVV10": 0.64, "rev-vdW-DF2": 0.63, "RPBE": 0.18}], "agreement": {"margin": 0.1, "all methods": {"on_each_member's_sign": {"agree": 10, "disagree": 0, "too_close_to_tell": 3}, "on_each_pair's_order": {"agree": 70, "disagree": 1, "too_close_to_tell": 7}}, "HSE06+rVV10 against r²SCAN+rVV10": {"on_each_member's_sign": {"agree": 13, "disagree": 0}, "on_each_pair's_order": {"agree": 72, "disagree": 0, "too_close_to_tell": 6}, "mean_difference": 0.02, "mean_absolute_difference_as_percent_of_the_mean_size": 3.3, "mean_absolute_difference_in_changes_between_members_as_percent_of_their_mean_size": 4.7}, "rev-vdW-DF2 against r²SCAN+rVV10": {"on_each_member's_sign": {"agree": 13, "disagree": 0}, "on_each_pair's_order": {"agree": 71, "disagree": 1, "too_close_to_tell": 6}, "mean_difference": -0.142, "mean_absolute_difference_as_percent_of_the_mean_size": 5.8, "mean_absolute_difference_in_changes_between_members_as_percent_of_their_mean_size": 8.7}, "RPBE against r²SCAN+rVV10": {"on_each_member's_sign": {"agree": 10, "disagree": 0, "too_close_to_tell": 3}, "on_each_pair's_order": {"agree": 70, "disagree": 1, "too_close_to_tell": 7}, "mean_difference": -0.737, "mean_absolute_difference_as_percent_of_the_mean_size": 25.6, "mean_absolute_difference_in_changes_between_members_as_percent_of_their_mean_size": 14.0}}}]}